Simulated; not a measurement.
{"formula": "YPt2Ag", "space_group": "P4/mmm", "property": "orbital make-up of the electronic states", "method": {"name": "r²SCAN, with Löwdin's projections of the states", "program": "our DFT code", "known_error": "In our tests on 61 crystals, our DFT code and VASP agreed within 0.05 eV on a centre and 1 point on a share nine times in ten, but another choice of orbitals often changes a share by 10 to 60% of itself, and typically moves a centre by 0.1 eV, or by 0.3 for an early metal's d and 0.7 for a metal's p."}, "notes": ["Our DFT code projects the states on free atoms' orbitals, made orthogonal by Löwdin's method, and our own script averages over energy, so counts and shares are approximate.", "A shell's centre is the mean energy of the middle 80% of its filled states, over all its element's atoms, and its marks are the means around their 10% and 90% points. Its count includes its share of the bonds, so a formally empty shell has one too.", "Energies are from the Fermi level, and states are counted down to −12 eV, or −17 for Y 4d. A shell may have gaps between its marks, so its centre is a mean and needn't be a level. Weight in a distant band can pull a mark far out, and the centre too.", "Densities of states are of both spins, and are converged to about 5%, except beside narrow peaks and in dips. Those at the Fermi level are averaged over about 0.1 eV, so beside a steep edge they take in its tail.", "The d shell of Y is wide enough to take in part of the neighbours' states, so its weight in the filled states and at the Fermi level can be too high.", "These states are calculated without spin–orbit coupling, which would split Pt 5d."], "caution": "Some of these results are doubtful; see the notes after them.", "values": {"filled_shells": {"Y 4d": {"electrons_per_atom": 2.1, "centre_eV": -3.87, "lower_mark_eV": -6.2, "upper_mark_eV": -1.2}, "Pt 5d": {"electrons_per_atom": 9.1, "centre_eV": -3.48, "lower_mark_eV": -5.5, "upper_mark_eV": -1.9}, "Ag 4d": {"electrons_per_atom": 9.7, "centre_eV": -5.51, "lower_mark_eV": -6.3, "upper_mark_eV": -3.4}}, "states_at_the_fermi_level_per_eV_per_atom": 0.15, "mean_states_per_eV_per_atom_in_ranges_from_the_fermi_level": {"−1.5 to 0 eV": 0.23, "−0.3 to 0 eV": 0.14, "0 to 0.3 eV": 0.17, "0 to 1.5 eV": 0.52}, "shares_at_the_fermi_level_percent": {"Pt 5d": 19, "Y 4d": 18, "Ag 4d": 7, "the rest": 55}, "states_at_the_fermi_level_per_eV_per_atom_of_its_element": {"Y 4d": 0.11, "Pt 5d": 0.057, "Ag 4d": 0.045}}, "structure": {"cell": {"a": 4.229, "c": 3.997}, "sites": [["Y", "1a", 0, 0, 0], ["Pt", "2e", 0, 0.5, 0.5], ["Ag", "1c", 0.5, 0.5, 0]], "relaxed_in": "r²SCAN", "starting_structure": "a calculated one from the Alexandria database"}, "ground_state": {"method": "r²SCAN", "program": "our DFT code", "energy_above_hull_meV_per_atom": 62, "magnetic_order": "none"}, "notes_on_the_results": {"notes": ["Within 1.5 eV of the Fermi level the density of states, per eV and atom and averaged over about 0.1 eV, is highest (0.83) at +0.85 eV. Within 1.5 eV of the Fermi level it is lowest (0.13) at −0.45 eV.", "The rest of the states lies in shells that aren't named, such as most elements' outer s, or in no orbital, as between the atoms. At the Fermi level it is so large that the named shells are a poor description. Most metals' empty p shells aren't projected on, so their neighbours' counts and shares take in part of that weight."]}, "run_times": {"this_property": ["Our DFT code, r²SCAN single point with density of states (4 atoms, 9×9×9 k-mesh, 4,352-point k-mesh for the density of states): 19 s on 4 vCPUs (AMD EPYC)."]}}